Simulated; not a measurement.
{"material": "amorphous Ga₀.₅Mg₀.₅O₀.₉₁N₀.₂₃ on 4H-SiC", "family": "amorphous insulators on GaN and silicon carbide", "design": {"channel": "4H-SiC", "host": "Ga", "guest": "Mg", "share": 0.5, "nitrogen": 0.2}, "what": "one periodic stack of amorphous Ga₀.₅Mg₀.₅O₀.₉₁N₀.₂₃ and 4H-SiC(0001), with two interfaces", "formula": "Ga29Mg29C120H24N15O62Si120", "method": "Quenched from the melt with the learned potential PET-MAD, and partly relaxed in r²SCAN with the channel's inner planes held. The barriers use this stack's line-up, HSE06 edges for the channel, and dielectric-dependent PBE0 edges for the vibrating glass. The channel is two mirrored halves, whose backs are capped with hydrogen and face each other across a gap.", "check_against_measurements": {"summary": "Barriers for holes were compared with 18 photoemission values from three groups, mostly of simple oxides on GaN. A change of insulator within one group's values was 0.63 eV off, against 1.03 eV for predicting no change, but among the metal oxides alone it was hardly better than predicting no change. Barriers for electrons failed the same check (1.6 eV off, no better than no change), and oxynitrides, the interface's own dipole and the other properties are unchecked.", "properties": {"barrier for holes": {"bar": "missed, with an error in a change of 0.63 eV, where 0.5 was allowed and predicting no change gives 1.03", "least_change_taken_as_resolved": "0.65 eV"}}, "failed": {"barrier for electrons": "an error in a change of 1.63 eV, against a bar of 0.50 and 1.60 for predicting no change"}}, "known_limit": "Against 12 measured cases on GaN and SiC, ten of this method's conduction edges were within about 0.8 eV, as often high as low. MgO's was about 3 eV too low, and that of an oxide of Al and Ti 1.5 eV too high. So a change in the barrier for electrons between insulators was no better than predicting none.", "caveats": ["By our own rule, a cell is partly crystallised if its cations' strongest Bragg peak is over half a perfect crystal's. Glassy ones have 0.15 to 0.4 of it, and some lie between.", "The hybrid's gaps of these glasses can miss those of real films by about 2 eV either way. Silica's is 9.9 eV against a measured 8.9 (Afanas'ev and Stesmans, 2000), and MgO's barriers on GaN are 2.3 eV for holes and 0.1 for electrons, against a measured 1.2 and 2.8 (Supardan and colleagues, 2019)."], "why_null": "On GaN, this method put the conduction edge about 3 eV too low for MgO, and 1.5 eV too high for an oxide of Al and Ti, so it gives no barrier for electrons for insulators like those.", "quench_ps": 13.8, "partly_crystallised": false, "strongest_bragg_peak_of_the_cations": 0.389, "barriers_ev": {"electrons": null, "holes": 1.686}, "r2scan_gap_at_one_k_point_ev": 1.947, "largest_force_left_ev_angstrom": 0.118, "structure_from_learned_potential": {"lattice_angstrom": [[9.228, 5.328, 0.0], [-9.228, 5.328, 0.0], [0.0, 0.0, 45.854]], "sites_fractional": [["Si", 0.9971, 0.4999, 0.597], ["Si", 0.1693, 0.837, 0.5981], ["Si", 0.9996, 0.9986, 0.5986], ["Si", 0.1653, 0.3337, 0.5974], ["Si", 0.3296, 0.6643, 0.5976], ["Si", 0.3353, 0.1702, 0.5985], ["Si", 0.4972, 0.5, 0.5995], ["Si", 0.6627, 0.8324, 0.5974], ["Si", 0.5005, 0.0043, 0.5968], ["Si", 0.6666, 0.337, 0.5977], ["Si", 0.835, 0.6719, 0.5989], ["Si", 0.8312, 0.1671, 0.5965], ["C", 0.1648, 0.6669, 0.5842], ["C", 0.3342, 0.0029, 0.5837], ["C", 0.1656, 0.1666, 0.5848], ["C", 0.3321, 0.5, 0.584], ["C", 0.4964, 0.8337, 0.584], ["C", 0.5006, 0.3364, 0.5841], ["C", 0.6653, 0.6668, 0.5848], ["C", 0.8325, 0.0002, 0.5843], ["C", 0.6668, 0.1695, 0.5836], ["C", 0.8326, 0.5033, 0.5841], ["C", 0.0016, 0.8353, 0.5841], ["C", 0.9979, 0.3331, 0.5837], ["Si", 0.1663, 0.6668, 0.5429], ["Si", 0.3333, 0.0005, 0.5428], ["Si", 0.1665, 0.1664, 0.5432], ["Si", 0.3334, 0.5, 0.5429], ["Si", 0.499, 0.8331, 0.5428], ["Si", 0.5001, 0.3342, 0.5431], ["Si", 0.6663, 0.6662, 0.5433], ["Si", 0.8335, 1.0, 0.5429], ["Si", 0.6665, 0.1672, 0.5425], ["Si", 0.833, 0.5009, 0.5429], ["Si", 0.0003, 0.8337, 0.543], ["Si", 0.9997, 0.3332, 0.5425], ["C", 0.1667, 0.5, 0.5291], ["C", 0.3333, 0.8333, 0.5291], ["C", 0.1667, 1.0, 0.5291], ["C", 0.3333, 0.3333, 0.5291], ["C", 0.5, 0.6667, 0.5291], ["C", 0.5, 0.1667, 0.5291], ["C", 0.6667, 0.5, 0.5291], ["C", 0.8333, 0.8333, 0.5291], ["C", 0.6667, 1.0, 0.5291], ["C", 0.8333, 0.3333, 0.5291], ["C", 0.0, 0.6667, 0.5291], ["C", 0.0, 0.1667, 0.5291], ["Si", 0.1667, 0.5, 0.4878], ["Si", 0.3333, 0.8333, 0.4878], ["Si", 0.1667, 1.0, 0.4878], ["Si", 0.3333, 0.3333, 0.4878], ["Si", 0.5, 0.6667, 0.4878], ["Si", 0.5, 0.1667, 0.4878], ["Si", 0.6667, 0.5, 0.4878], ["Si", 0.8333, 0.8333, 0.4878], ["Si", 0.6667, 1.0, 0.4878], ["Si", 0.8333, 0.3333, 0.4878], ["Si", 0.0, 0.6667, 0.4878], ["Si", 0.0, 0.1667, 0.4878], ["C", 0.1667, 0.6667, 0.4741], ["C", 0.3333, 0.0, 0.4741], ["C", 0.1667, 0.1667, 0.4741], ["C", 0.3333, 0.5, 0.4741], ["C", 0.5, 0.8333, 0.4741], ["C", 0.5, 0.3333, 0.4741], ["C", 0.6667, 0.6667, 0.4741], ["C", 0.8333, 0.0, 0.4741], ["C", 0.6667, 0.1667, 0.4741], ["C", 0.8333, 0.5, 0.4741], ["C", 0.0, 0.8333, 0.4741], ["C", 0.0, 0.3333, 0.4741], ["Si", 0.1667, 0.6667, 0.4329], ["Si", 0.3333, 0.0, 0.4329], ["Si", 0.1667, 0.1667, 0.4329], ["Si", 0.3333, 0.5, 0.4329], ["Si", 0.5, 0.8333, 0.4329], ["Si", 0.5, 0.3333, 0.4329], ["Si", 0.6667, 0.6667, 0.4329], ["Si", 0.8333, 0.0, 0.4329], ["Si", 0.6667, 0.1667, 0.4329], ["Si", 0.8333, 0.5, 0.4329], ["Si", 0.0, 0.8333, 0.4329], ["Si", 0.0, 0.3333, 0.4329], ["C", 1.0, 0.5, 0.4193], ["C", 0.1667, 0.8333, 0.4193], ["C", 0.0, 0.0, 0.4193], ["C", 0.1667, 0.3333, 0.4193], ["C", 0.3333, 0.6667, 0.4193], ["C", 0.3333, 0.1667, 0.4193], ["C", 0.5, 0.5, 0.4193], ["C", 0.6667, 0.8333, 0.4193], ["C", 0.5, 1.0, 0.4193], ["C", 0.6667, 0.3333, 0.4193], ["C", 0.8333, 0.6667, 0.4193], ["C", 0.8333, 0.1667, 0.4193], ["Si", 1.0, 0.5, 0.378], ["Si", 0.1667, 0.8333, 0.378], ["Si", 0.0, 0.0, 0.378], ["Si", 0.1667, 0.3333, 0.378], ["Si", 0.3333, 0.6667, 0.378], ["Si", 0.3333, 0.1667, 0.378], ["Si", 0.5, 0.5, 0.378], ["Si", 0.6667, 0.8333, 0.378], ["Si", 0.5, 1.0, 0.378], ["Si", 0.6667, 0.3333, 0.378], ["Si", 0.8333, 0.6667, 0.378], ["Si", 0.8333, 0.1667, 0.378], ["C", 0.1667, 0.6667, 0.3642], ["C", 0.3333, 0.0, 0.3642], ["C", 0.1667, 0.1667, 0.3642], ["C", 0.3333, 0.5, 0.3642], ["C", 0.5, 0.8333, 0.3642], ["C", 0.5, 0.3333, 0.3642], ["C", 0.6667, 0.6667, 0.3642], ["C", 0.8333, 0.0, 0.3642], ["C", 0.6667, 0.1667, 0.3642], ["C", 0.8333, 0.5, 0.3642], ["C", 0.0, 0.8333, 0.3642], ["C", 0.0, 0.3333, 0.3642], ["H", 0.1667, 0.6667, 0.3409], ["H", 0.3333, 0.0, 0.3409], ["H", 0.1667, 0.1667, 0.3409], ["H", 0.3333, 0.5, 0.3409], ["H", 0.5, 0.8333, 0.3409], ["H", 0.5, 0.3333, 0.3409], ["H", 0.6667, 0.6667, 0.3409], ["H", 0.8333, 0.0, 0.3409], ["H", 0.6667, 0.1667, 0.3409], ["H", 0.8333, 0.5, 0.3409], ["H", 0.0, 0.8333, 0.3409], ["H", 0.0, 0.3333, 0.3409], ["Si", 0.001, 0.5031, 0.9992], ["Si", 0.1687, 0.8374, 0.9999], ["Si", 0.0006, 0.004, 0.0003], ["Si", 0.1704, 0.3389, 0.9996], ["Si", 0.3379, 0.673, 0.9995], ["Si", 0.3326, 0.1681, 0.0004], ["Si", 0.502, 0.5018, 0.0006], ["Si", 0.6689, 0.8352, 0.9988], ["Si", 0.5022, 0.0032, 0.9995], ["Si", 0.6659, 0.3364, 0.0005], ["Si", 0.8338, 0.6723, 0.9983], ["Si", 0.8347, 0.1701, 0.0018], ["C", 0.169, 0.6711, 0.0134], ["C", 0.3345, 0.0021, 0.0134], ["C", 0.1669, 0.1691, 0.0136], ["C", 0.3355, 0.5045, 0.0139], ["C", 0.5044, 0.8379, 0.0132], ["C", 0.4991, 0.3336, 0.0142], ["C", 0.6695, 0.6707, 0.0135], ["C", 0.8337, 0.0011, 0.0136], ["C", 0.6675, 0.17, 0.0139], ["C", 0.8336, 0.5047, 0.0125], ["C", 0.0012, 0.8368, 0.013], ["C", 0.0016, 0.3372, 0.014], ["Si", 0.1673, 0.6673, 0.0546], ["Si", 0.3334, 1.0, 0.0548], ["Si", 0.1667, 0.1672, 0.0549], ["Si", 0.3334, 0.5009, 0.0547], ["Si", 0.5008, 0.8338, 0.0546], ["Si", 0.4996, 0.3333, 0.0551], ["Si", 0.6674, 0.6676, 0.0547], ["Si", 0.8331, 0.9996, 0.055], ["Si", 0.6667, 0.1672, 0.055], ["Si", 0.8335, 0.5012, 0.0544], ["Si", 0.0, 0.8336, 0.0547], ["Si", 0.0006, 0.3345, 0.0549], ["C", 0.1667, 0.5, 0.0685], ["C", 0.3333, 0.8333, 0.0685], ["C", 0.1667, 1.0, 0.0685], ["C", 0.3333, 0.3333, 0.0685], ["C", 0.5, 0.6667, 0.0685], ["C", 0.5, 0.1667, 0.0685], ["C", 0.6667, 0.5, 0.0685], ["C", 0.8333, 0.8333, 0.0685], ["C", 0.6667, 1.0, 0.0685], ["C", 0.8333, 0.3333, 0.0685], ["C", 0.0, 0.6667, 0.0685], ["C", 0.0, 0.1667, 0.0685], ["Si", 0.1667, 0.5, 0.1098], ["Si", 0.3333, 0.8333, 0.1098], ["Si", 0.1667, 1.0, 0.1098], ["Si", 0.3333, 0.3333, 0.1098], ["Si", 0.5, 0.6667, 0.1098], ["Si", 0.5, 0.1667, 0.1098], ["Si", 0.6667, 0.5, 0.1098], ["Si", 0.8333, 0.8333, 0.1098], ["Si", 0.6667, 1.0, 0.1098], ["Si", 0.8333, 0.3333, 0.1098], ["Si", 0.0, 0.6667, 0.1098], ["Si", 0.0, 0.1667, 0.1098], ["C", 0.1667, 0.6667, 0.1236], ["C", 0.3333, 0.0, 0.1236], ["C", 0.1667, 0.1667, 0.1236], ["C", 0.3333, 0.5, 0.1236], ["C", 0.5, 0.8333, 0.1236], ["C", 0.5, 0.3333, 0.1236], ["C", 0.6667, 0.6667, 0.1236], ["C", 0.8333, 0.0, 0.1236], ["C", 0.6667, 0.1667, 0.1236], ["C", 0.8333, 0.5, 0.1236], ["C", 0.0, 0.8333, 0.1236], ["C", 0.0, 0.3333, 0.1236], ["Si", 0.1667, 0.6667, 0.1647], ["Si", 0.3333, 0.0, 0.1647], ["Si", 0.1667, 0.1667, 0.1647], ["Si", 0.3333, 0.5, 0.1647], ["Si", 0.5, 0.8333, 0.1647], ["Si", 0.5, 0.3333, 0.1647], ["Si", 0.6667, 0.6667, 0.1647], ["Si", 0.8333, 0.0, 0.1647], ["Si", 0.6667, 0.1667, 0.1647], ["Si", 0.8333, 0.5, 0.1647], ["Si", 0.0, 0.8333, 0.1647], ["Si", 0.0, 0.3333, 0.1647], ["C", 1.0, 0.5, 0.1783], ["C", 0.1667, 0.8333, 0.1783], ["C", 0.0, 0.0, 0.1783], ["C", 0.1667, 0.3333, 0.1783], ["C", 0.3333, 0.6667, 0.1783], ["C", 0.3333, 0.1667, 0.1783], ["C", 0.5, 0.5, 0.1783], ["C", 0.6667, 0.8333, 0.1783], ["C", 0.5, 1.0, 0.1783], ["C", 0.6667, 0.3333, 0.1783], ["C", 0.8333, 0.6667, 0.1783], ["C", 0.8333, 0.1667, 0.1783], ["Si", 1.0, 0.5, 0.2196], ["Si", 0.1667, 0.8333, 0.2196], ["Si", 0.0, 0.0, 0.2196], ["Si", 0.1667, 0.3333, 0.2196], ["Si", 0.3333, 0.6667, 0.2196], ["Si", 0.3333, 0.1667, 0.2196], ["Si", 0.5, 0.5, 0.2196], ["Si", 0.6667, 0.8333, 0.2196], ["Si", 0.5, 1.0, 0.2196], ["Si", 0.6667, 0.3333, 0.2196], ["Si", 0.8333, 0.6667, 0.2196], ["Si", 0.8333, 0.1667, 0.2196], ["C", 0.1667, 0.6667, 0.2334], ["C", 0.3333, 0.0, 0.2334], ["C", 0.1667, 0.1667, 0.2334], ["C", 0.3333, 0.5, 0.2334], ["C", 0.5, 0.8333, 0.2334], ["C", 0.5, 0.3333, 0.2334], ["C", 0.6667, 0.6667, 0.2334], ["C", 0.8333, 0.0, 0.2334], ["C", 0.6667, 0.1667, 0.2334], ["C", 0.8333, 0.5, 0.2334], ["C", 0.0, 0.8333, 0.2334], ["C", 0.0, 0.3333, 0.2334], ["H", 0.1667, 0.6667, 0.2567], ["H", 0.3333, 0.0, 0.2567], ["H", 0.1667, 0.1667, 0.2567], ["H", 0.3333, 0.5, 0.2567], ["H", 0.5, 0.8333, 0.2567], ["H", 0.5, 0.3333, 0.2567], ["H", 0.6667, 0.6667, 0.2567], ["H", 0.8333, 0.0, 0.2567], ["H", 0.6667, 0.1667, 0.2567], ["H", 0.8333, 0.5, 0.2567], ["H", 0.0, 0.8333, 0.2567], ["H", 0.0, 0.3333, 0.2567], ["O", 0.9218, 0.964, 0.846], ["O", 0.6518, 0.9882, 0.6857], ["O", 0.1575, 0.1393, 0.7388], ["O", 0.159, 0.9967, 0.684], ["Ga", 0.9993, 0.2833, 0.8298], ["O", 0.7927, 0.2555, 0.7939], ["Mg", 0.666, 0.3283, 0.7072], ["N", 0.0068, 0.5105, 0.962], ["O", 0.4916, 0.601, 0.9075], ["Mg", 0.8293, 0.9963, 0.788], ["Ga", 0.9125, 0.5859, 0.8816], ["Mg", 0.6354, 0.0659, 0.7617], ["N", 0.7319, 0.8836, 0.8937], ["O", 0.6733, 0.3381, 0.6336], ["Ga", 0.4605, 0.1313, 0.8894], ["Mg", 0.159, 0.6648, 0.6566], ["Ga", 0.58, 0.3397, 0.837], ["Mg", 0.6757, 0.1179, 0.8256], ["Ga", 0.37, 0.6568, 0.8894], ["O", 0.3272, 0.6617, 0.6338], ["O", 0.8218, 0.3319, 0.6799], ["O", 0.0198, 0.9787, 0.9063], ["Ga", 0.0808, 0.0543, 0.8229], ["O", 0.426, 0.8346, 0.9044], ["N", 0.843, 0.1748, 0.8548], ["Ga", 0.6629, 0.674, 0.6907], ["O", 0.3892, 0.5402, 0.8005], ["Ga", 0.1752, 0.5112, 0.948], ["O", 0.6713, 0.8234, 0.9622], ["O", 0.3198, 0.3367, 0.6879], ["Mg", 0.679, 0.1784, 0.9461], ["N", 0.6304, 0.1381, 0.9036], ["Ga", 0.3166, 0.8667, 0.7652], ["Mg", 0.3254, 0.4164, 0.8364], ["O", 0.1332, 0.4862, 0.6804], ["O", 0.9571, 0.1944, 0.9109], ["O", 0.3459, 0.1742, 0.6334], ["Mg", 0.5492, 0.5181, 0.7882], ["O", 0.8453, 0.6795, 0.6344], ["O", 0.8519, 0.6933, 0.9618], ["O", 0.9842, 0.985, 0.6344], ["Ga", 0.9108, 0.0498, 0.8826], ["Mg", 0.218, 0.2723, 0.7724], ["O", 0.3742, 0.6709, 0.8498], ["O", 0.0084, 0.6935, 0.6791], ["Mg", 0.1209, 0.9004, 0.8825], ["O", 0.1581, 0.3403, 0.6331], ["O", 0.4295, 0.3846, 0.7551], ["O", 0.6664, 0.5007, 0.6876], ["O", 0.5032, 0.321, 0.9079], ["Ga", 0.4992, 0.6531, 0.9477], ["Mg", 0.7462, 0.3767, 0.7706], ["Ga", 0.659, 0.1753, 0.6581], ["O", 0.831, 0.1625, 0.9659], ["O", 0.7631, 0.4065, 0.8509], ["Mg", 0.1252, 0.9682, 0.7582], ["O", 0.6498, 0.3256, 0.9644], ["Ga", 0.7755, 0.2711, 0.8787], ["Mg", 0.1698, 0.8322, 0.7025], ["O", 0.9937, 0.4914, 0.6331], ["O", 0.1673, 0.8453, 0.963], ["O", 0.654, 0.8386, 0.6327], ["O", 0.0812, 0.4762, 0.8115], ["Mg", 0.9521, 0.2839, 0.7656], ["Ga", 0.5706, 0.4998, 0.8904], ["Ga", 0.9781, 0.8438, 0.6637], ["Ga", 0.9949, 0.6137, 0.751], ["Ga", 0.2343, 0.5465, 0.7841], ["O", 0.9102, 0.4292, 0.8983], ["O", 0.1481, 0.3376, 0.8563], ["Ga", 0.4905, 0.3353, 0.9481], ["O", 0.5062, 0.0104, 0.964], ["N", 0.5116, 0.5013, 0.9639], ["N", 0.9142, 0.4241, 0.7389], ["O", 0.4741, 0.8931, 0.7436], ["O", 0.5169, 0.1837, 0.6803], ["Ga", 0.4523, 0.2272, 0.7641], ["O", 0.1824, 0.843, 0.6335], ["O", 0.0161, 0.1865, 0.797], ["N", 0.4785, 0.6543, 0.698], ["O", 0.2031, 0.5378, 0.908], ["N", 0.8315, 0.8575, 0.689], ["Ga", 0.6178, 0.9594, 0.8988], ["Ga", 0.9844, 0.3717, 0.7067], ["Ga", 0.0015, 0.3268, 0.654], ["N", 0.3457, 0.6812, 0.9616], ["O", 0.4813, 0.491, 0.6349], ["O", 0.506, 0.4495, 0.8524], ["Ga", 0.154, 0.1639, 0.698], ["O", 0.829, 0.1692, 0.6339], ["Mg", 0.8353, 0.8496, 0.9322], ["N", 0.8707, 0.587, 0.7834], ["Mg", 0.7538, 0.7768, 0.8583], ["N", 0.3348, 0.0421, 0.7803], ["O", 0.1741, 0.9615, 0.8409], ["Mg", 0.0583, 0.3717, 0.8897], ["O", 0.9985, 0.0121, 0.9634], ["O", 0.3379, 0.836, 0.6824], ["O", 0.8151, 0.0697, 0.7479], ["O", 0.6028, 0.2289, 0.7448], ["O", 0.689, 0.709, 0.8131], ["O", 0.0367, 0.7258, 0.9087], ["N", 0.1416, 0.7963, 0.7446], ["Mg", 0.36, 0.4613, 0.7223], ["Mg", 0.8176, 0.9866, 0.6538], ["Mg", 0.3364, 0.0208, 0.6585], ["N", 0.1663, 0.3395, 0.9624], ["Mg", 0.5006, 0.755, 0.8133], ["O", 0.183, 0.4231, 0.7534], ["Ga", 0.9978, 0.6631, 0.9459], ["O", 0.3324, 0.1682, 0.964], ["O", 0.3038, 0.7397, 0.7952], ["O", 0.7631, 0.6309, 0.8842], ["Ga", 0.861, 0.736, 0.7984], ["Mg", 0.169, 0.0222, 0.9383], ["O", 0.2966, 0.0053, 0.9085], ["N", 0.9842, 0.1925, 0.6909], ["Mg", 0.8342, 0.5198, 0.6594], ["O", 0.6328, 0.9537, 0.8002], ["Ga", 0.4787, 0.8288, 0.7071], ["Ga", 0.0002, 0.1847, 0.9482], ["Mg", 0.2031, 0.6761, 0.8348], ["Mg", 0.9099, 0.4982, 0.8201], ["N", 0.4968, 0.1409, 0.8469], ["Ga", 0.3408, 0.0789, 0.8208], ["O", 0.0251, 0.659, 0.8485], ["O", 0.2658, 0.2177, 0.8134], ["Mg", 0.3444, 0.8689, 0.9394], ["O", 0.511, 0.0144, 0.6333], ["O", 0.9762, 0.9251, 0.7888], ["Ga", 0.8276, 0.0199, 0.7091], ["Mg", 0.4899, 0.8354, 0.652], ["Mg", 0.4816, 0.3376, 0.6608], ["Mg", 0.3227, 0.4933, 0.6604], ["O", 0.5793, 0.356, 0.7967]]}, "structure_after_r2scan": {"lattice_angstrom": [[9.228, 5.328, 0.0], [-9.228, 5.328, 0.0], [0.0, 0.0, 45.854]], "sites_fractional": [["Si", 0.9964, 0.4971, 0.5962], ["Si", 0.168, 0.8326, 0.598], ["Si", 0.9987, 0.9943, 0.5988], ["Si", 0.1643, 0.3298, 0.5972], ["Si", 0.3296, 0.6606, 0.5978], ["Si", 0.3339, 0.1659, 0.5984], ["Si", 0.4957, 0.4958, 0.5999], ["Si", 0.6632, 0.8301, 0.5977], ["Si", 0.4991, 0.9997, 0.5963], ["Si", 0.6656, 0.3344, 0.5967], ["Si", 0.834, 0.6678, 0.5986], ["Si", 0.8304, 0.1628, 0.5959], ["C", 0.1649, 0.6639, 0.5841], ["C", 0.3331, 0.9992, 0.5838], ["C", 0.1648, 0.1632, 0.5849], ["C", 0.3315, 0.4967, 0.5842], ["C", 0.4963, 0.8303, 0.5841], ["C", 0.499, 0.3331, 0.5841], ["C", 0.6643, 0.6636, 0.5853], ["C", 0.8324, 0.9971, 0.5842], ["C", 0.6658, 0.1662, 0.5836], ["C", 0.832, 0.5004, 0.5837], ["C", 0.0007, 0.8317, 0.5842], ["C", 0.9972, 0.3301, 0.5835], ["Si", 0.1665, 0.6664, 0.5428], ["Si", 0.3331, 0.9999, 0.5428], ["Si", 0.1663, 0.1657, 0.5433], ["Si", 0.3334, 0.4994, 0.543], ["Si", 0.4988, 0.8323, 0.5428], ["Si", 0.4997, 0.3337, 0.543], ["Si", 0.6659, 0.6656, 0.5435], ["Si", 0.8335, 0.9993, 0.5429], ["Si", 0.6663, 0.1666, 0.5424], ["Si", 0.8329, 0.5006, 0.5427], ["Si", 0.0002, 0.8332, 0.5431], ["Si", 0.9996, 0.3326, 0.5424], ["C", 0.1667, 0.5, 0.5291], ["C", 0.3333, 0.8333, 0.5291], ["C", 0.1667, 1.0, 0.5291], ["C", 0.3333, 0.3333, 0.5291], ["C", 0.5, 0.6667, 0.5291], ["C", 0.5, 0.1667, 0.5291], ["C", 0.6667, 0.5, 0.5291], ["C", 0.8333, 0.8333, 0.5291], ["C", 0.6667, 1.0, 0.5291], ["C", 0.8333, 0.3333, 0.5291], ["C", 0.0, 0.6667, 0.5291], ["C", 0.0, 0.1667, 0.5291], ["Si", 0.1667, 0.5, 0.4878], ["Si", 0.3333, 0.8333, 0.4878], ["Si", 0.1667, 1.0, 0.4878], ["Si", 0.3333, 0.3333, 0.4878], ["Si", 0.5, 0.6667, 0.4878], ["Si", 0.5, 0.1667, 0.4878], ["Si", 0.6667, 0.5, 0.4878], ["Si", 0.8333, 0.8333, 0.4878], ["Si", 0.6667, 1.0, 0.4878], ["Si", 0.8333, 0.3333, 0.4878], ["Si", 0.0, 0.6667, 0.4878], ["Si", 0.0, 0.1667, 0.4878], ["C", 0.1667, 0.6667, 0.4741], ["C", 0.3333, 0.0, 0.4741], ["C", 0.1667, 0.1667, 0.4741], ["C", 0.3333, 0.5, 0.4741], ["C", 0.5, 0.8333, 0.4741], ["C", 0.5, 0.3333, 0.4741], ["C", 0.6667, 0.6667, 0.4741], ["C", 0.8333, 0.0, 0.4741], ["C", 0.6667, 0.1667, 0.4741], ["C", 0.8333, 0.5, 0.4741], ["C", 0.0, 0.8333, 0.4741], ["C", 0.0, 0.3333, 0.4741], ["Si", 0.1667, 0.6667, 0.4329], ["Si", 0.3333, 0.0, 0.4329], ["Si", 0.1667, 0.1667, 0.4329], ["Si", 0.3333, 0.5, 0.4329], ["Si", 0.5, 0.8333, 0.4329], ["Si", 0.5, 0.3333, 0.4329], ["Si", 0.6667, 0.6667, 0.4329], ["Si", 0.8333, 0.0, 0.4329], ["Si", 0.6667, 0.1667, 0.4329], ["Si", 0.8333, 0.5, 0.4329], ["Si", 0.0, 0.8333, 0.4329], ["Si", 0.0, 0.3333, 0.4329], ["C", 1.0, 0.5, 0.4193], ["C", 0.1667, 0.8333, 0.4193], ["C", 0.0, 0.0, 0.4193], ["C", 0.1667, 0.3333, 0.4193], ["C", 0.3333, 0.6667, 0.4193], ["C", 0.3333, 0.1667, 0.4193], ["C", 0.5, 0.5, 0.4193], ["C", 0.6667, 0.8333, 0.4193], ["C", 0.5, 1.0, 0.4193], ["C", 0.6667, 0.3333, 0.4193], ["C", 0.8333, 0.6667, 0.4193], ["C", 0.8333, 0.1667, 0.4193], ["Si", 1.0, 0.5, 0.378], ["Si", 0.1667, 0.8333, 0.378], ["Si", 0.0, 0.0, 0.378], ["Si", 0.1667, 0.3333, 0.378], ["Si", 0.3333, 0.6667, 0.378], ["Si", 0.3333, 0.1667, 0.378], ["Si", 0.5, 0.5, 0.378], ["Si", 0.6667, 0.8333, 0.378], ["Si", 0.5, 1.0, 0.378], ["Si", 0.6667, 0.3333, 0.378], ["Si", 0.8333, 0.6667, 0.378], ["Si", 0.8333, 0.1667, 0.378], ["C", 0.1667, 0.6667, 0.3642], ["C", 0.3333, 0.0, 0.3642], ["C", 0.1667, 0.1667, 0.3642], ["C", 0.3333, 0.5, 0.3642], ["C", 0.5, 0.8333, 0.3642], ["C", 0.5, 0.3333, 0.3642], ["C", 0.6667, 0.6667, 0.3642], ["C", 0.8333, 0.0, 0.3642], ["C", 0.6667, 0.1667, 0.3642], ["C", 0.8333, 0.5, 0.3642], ["C", 0.0, 0.8333, 0.3642], ["C", 0.0, 0.3333, 0.3642], ["H", 0.1667, 0.6667, 0.3409], ["H", 0.3333, 0.0, 0.3409], ["H", 0.1667, 0.1667, 0.3409], ["H", 0.3333, 0.5, 0.3409], ["H", 0.5, 0.8333, 0.3409], ["H", 0.5, 0.3333, 0.3409], ["H", 0.6667, 0.6667, 0.3409], ["H", 0.8333, 0.0, 0.3409], ["H", 0.6667, 0.1667, 0.3409], ["H", 0.8333, 0.5, 0.3409], ["H", 0.0, 0.8333, 0.3409], ["H", 0.0, 0.3333, 0.3409], ["Si", 0.9997, 0.5014, 0.9986], ["Si", 0.1671, 0.8345, 0.9997], ["Si", 0.0002, 0.0024, 0.0011], ["Si", 0.17, 0.3366, 0.9997], ["Si", 0.3374, 0.6704, 0.9996], ["Si", 0.3325, 0.1665, 0.0009], ["Si", 0.5021, 0.5006, 0.0001], ["Si", 0.6676, 0.8333, 0.9989], ["Si", 0.5014, 0.0015, 0.9999], ["Si", 0.6659, 0.335, 0.0006], ["Si", 0.8344, 0.6706, 0.9982], ["Si", 0.8344, 0.1679, 0.0019], ["C", 0.1679, 0.6687, 0.0131], ["C", 0.3333, 0.9999, 0.0134], ["C", 0.1672, 0.1679, 0.0139], ["C", 0.3358, 0.5027, 0.0138], ["C", 0.5034, 0.8362, 0.0134], ["C", 0.4994, 0.3329, 0.0141], ["C", 0.6693, 0.669, 0.0132], ["C", 0.8327, 0.9993, 0.0138], ["C", 0.6675, 0.1688, 0.0139], ["C", 0.8334, 0.5032, 0.0124], ["C", 0.0009, 0.835, 0.0131], ["C", 0.0012, 0.3359, 0.0138], ["Si", 0.167, 0.6669, 0.0545], ["Si", 0.333, 0.9994, 0.0548], ["Si", 0.1667, 0.1671, 0.055], ["Si", 0.3335, 0.5004, 0.0547], ["Si", 0.5007, 0.8335, 0.0546], ["Si", 0.4996, 0.3333, 0.0551], ["Si", 0.6673, 0.6672, 0.0545], ["Si", 0.8327, 0.9991, 0.055], ["Si", 0.6667, 0.167, 0.055], ["Si", 0.8334, 0.5008, 0.0543], ["Si", 1.0, 0.8333, 0.0547], ["Si", 0.0005, 0.3344, 0.0548], ["C", 0.1667, 0.5, 0.0685], ["C", 0.3333, 0.8333, 0.0685], ["C", 0.1667, 1.0, 0.0685], ["C", 0.3333, 0.3333, 0.0685], ["C", 0.5, 0.6667, 0.0685], ["C", 0.5, 0.1667, 0.0685], ["C", 0.6667, 0.5, 0.0685], ["C", 0.8333, 0.8333, 0.0685], ["C", 0.6667, 1.0, 0.0685], ["C", 0.8333, 0.3333, 0.0685], ["C", 0.0, 0.6667, 0.0685], ["C", 0.0, 0.1667, 0.0685], ["Si", 0.1667, 0.5, 0.1098], ["Si", 0.3333, 0.8333, 0.1098], ["Si", 0.1667, 1.0, 0.1098], ["Si", 0.3333, 0.3333, 0.1098], ["Si", 0.5, 0.6667, 0.1098], ["Si", 0.5, 0.1667, 0.1098], ["Si", 0.6667, 0.5, 0.1098], ["Si", 0.8333, 0.8333, 0.1098], ["Si", 0.6667, 1.0, 0.1098], ["Si", 0.8333, 0.3333, 0.1098], ["Si", 0.0, 0.6667, 0.1098], ["Si", 0.0, 0.1667, 0.1098], ["C", 0.1667, 0.6667, 0.1236], ["C", 0.3333, 0.0, 0.1236], ["C", 0.1667, 0.1667, 0.1236], ["C", 0.3333, 0.5, 0.1236], ["C", 0.5, 0.8333, 0.1236], ["C", 0.5, 0.3333, 0.1236], ["C", 0.6667, 0.6667, 0.1236], ["C", 0.8333, 0.0, 0.1236], ["C", 0.6667, 0.1667, 0.1236], ["C", 0.8333, 0.5, 0.1236], ["C", 0.0, 0.8333, 0.1236], ["C", 0.0, 0.3333, 0.1236], ["Si", 0.1667, 0.6667, 0.1647], ["Si", 0.3333, 0.0, 0.1647], ["Si", 0.1667, 0.1667, 0.1647], ["Si", 0.3333, 0.5, 0.1647], ["Si", 0.5, 0.8333, 0.1647], ["Si", 0.5, 0.3333, 0.1647], ["Si", 0.6667, 0.6667, 0.1647], ["Si", 0.8333, 0.0, 0.1647], ["Si", 0.6667, 0.1667, 0.1647], ["Si", 0.8333, 0.5, 0.1647], ["Si", 0.0, 0.8333, 0.1647], ["Si", 0.0, 0.3333, 0.1647], ["C", 1.0, 0.5, 0.1783], ["C", 0.1667, 0.8333, 0.1783], ["C", 0.0, 0.0, 0.1783], ["C", 0.1667, 0.3333, 0.1783], ["C", 0.3333, 0.6667, 0.1783], ["C", 0.3333, 0.1667, 0.1783], ["C", 0.5, 0.5, 0.1783], ["C", 0.6667, 0.8333, 0.1783], ["C", 0.5, 1.0, 0.1783], ["C", 0.6667, 0.3333, 0.1783], ["C", 0.8333, 0.6667, 0.1783], ["C", 0.8333, 0.1667, 0.1783], ["Si", 1.0, 0.5, 0.2196], ["Si", 0.1667, 0.8333, 0.2196], ["Si", 0.0, 0.0, 0.2196], ["Si", 0.1667, 0.3333, 0.2196], ["Si", 0.3333, 0.6667, 0.2196], ["Si", 0.3333, 0.1667, 0.2196], ["Si", 0.5, 0.5, 0.2196], ["Si", 0.6667, 0.8333, 0.2196], ["Si", 0.5, 1.0, 0.2196], ["Si", 0.6667, 0.3333, 0.2196], ["Si", 0.8333, 0.6667, 0.2196], ["Si", 0.8333, 0.1667, 0.2196], ["C", 0.1667, 0.6667, 0.2334], ["C", 0.3333, 0.0, 0.2334], ["C", 0.1667, 0.1667, 0.2334], ["C", 0.3333, 0.5, 0.2334], ["C", 0.5, 0.8333, 0.2334], ["C", 0.5, 0.3333, 0.2334], ["C", 0.6667, 0.6667, 0.2334], ["C", 0.8333, 0.0, 0.2334], ["C", 0.6667, 0.1667, 0.2334], ["C", 0.8333, 0.5, 0.2334], ["C", 0.0, 0.8333, 0.2334], ["C", 0.0, 0.3333, 0.2334], ["H", 0.1667, 0.6667, 0.2567], ["H", 0.3333, 0.0, 0.2567], ["H", 0.1667, 0.1667, 0.2567], ["H", 0.3333, 0.5, 0.2567], ["H", 0.5, 0.8333, 0.2567], ["H", 0.5, 0.3333, 0.2567], ["H", 0.6667, 0.6667, 0.2567], ["H", 0.8333, 0.0, 0.2567], ["H", 0.6667, 0.1667, 0.2567], ["H", 0.8333, 0.5, 0.2567], ["H", 0.0, 0.8333, 0.2567], ["H", 0.0, 0.3333, 0.2567], ["O", 0.9552, 0.9329, 0.8535], ["O", 0.6425, 0.9545, 0.689], ["O", 0.1487, 0.1011, 0.7396], ["O", 0.1548, 0.9767, 0.6838], ["Ga", 0.9952, 0.239, 0.8315], ["O", 0.7762, 0.2184, 0.7941], ["Mg", 0.6612, 0.3025, 0.7067], ["N", 0.0043, 0.5074, 0.961], ["O", 0.4846, 0.5887, 0.9052], ["Mg", 0.8102, 0.9324, 0.7892], ["Ga", 0.8972, 0.5618, 0.8777], ["Mg", 0.6253, 0.0287, 0.7632], ["N", 0.7394, 0.8696, 0.8959], ["O", 0.6719, 0.336, 0.6327], ["Ga", 0.4627, 0.1106, 0.8906], ["Mg", 0.1588, 0.6544, 0.6563], ["Ga", 0.5753, 0.3059, 0.8376], ["Mg", 0.6689, 0.0817, 0.8267], ["Ga", 0.3658, 0.6559, 0.8889], ["O", 0.3276, 0.656, 0.6341], ["O", 0.8195, 0.315, 0.6782], ["O", 0.0268, 0.9763, 0.9103], ["Ga", 0.0748, 0.0077, 0.8225], ["O", 0.4383, 0.8265, 0.9081], ["N", 0.836, 0.1326, 0.8554], ["Ga", 0.6551, 0.6498, 0.6905], ["O", 0.3841, 0.5147, 0.8054], ["Ga", 0.1738, 0.507, 0.9483], ["O", 0.668, 0.8205, 0.9623], ["O", 0.3094, 0.312, 0.689], ["Mg", 0.677, 0.1736, 0.9472], ["N", 0.638, 0.1279, 0.9046], ["Ga", 0.3042, 0.8292, 0.7643], ["Mg", 0.3135, 0.3578, 0.836], ["O", 0.1233, 0.4635, 0.6805], ["O", 0.9583, 0.1883, 0.9111], ["O", 0.3436, 0.1658, 0.6334], ["Mg", 0.5527, 0.4991, 0.7917], ["O", 0.8437, 0.6699, 0.6343], ["O", 0.8536, 0.6903, 0.9615], ["O", 0.9825, 0.9762, 0.6346], ["Ga", 0.9176, 0.0364, 0.8847], ["Mg", 0.2059, 0.2318, 0.7727], ["O", 0.3465, 0.6911, 0.8512], ["O", 0.005, 0.6758, 0.6787], ["Mg", 0.1126, 0.8968, 0.8835], ["O", 0.1535, 0.3327, 0.633], ["O", 0.4187, 0.3548, 0.7577], ["O", 0.6606, 0.4778, 0.6876], ["O", 0.4955, 0.3014, 0.9085], ["Ga", 0.4969, 0.6492, 0.9463], ["Mg", 0.7354, 0.34, 0.769], ["Ga", 0.6567, 0.1753, 0.6545], ["O", 0.8308, 0.159, 0.9659], ["O", 0.7576, 0.3694, 0.8505], ["Mg", 0.1135, 0.928, 0.759], ["O", 0.6502, 0.3236, 0.9645], ["Ga", 0.7857, 0.247, 0.8788], ["Mg", 0.1642, 0.8119, 0.7024], ["O", 0.9918, 0.4878, 0.6324], ["O", 0.1645, 0.8391, 0.9625], ["O", 0.657, 0.839, 0.6329], ["O", 0.0622, 0.4234, 0.8138], ["Mg", 0.9389, 0.2392, 0.7667], ["Ga", 0.5553, 0.4759, 0.89], ["Ga", 0.974, 0.8264, 0.6629], ["Ga", 0.9822, 0.5754, 0.7503], ["Ga", 0.2196, 0.5072, 0.7888], ["O", 0.9314, 0.4214, 0.8915], ["O", 0.145, 0.2934, 0.858], ["Ga", 0.4904, 0.3313, 0.9484], ["O", 0.5045, 0.0078, 0.9644], ["N", 0.5118, 0.4995, 0.963], ["N", 0.9054, 0.3825, 0.7388], ["O", 0.4658, 0.8536, 0.7453], ["O", 0.5144, 0.1687, 0.679], ["Ga", 0.4452, 0.1975, 0.7649], ["O", 0.1797, 0.8342, 0.6335], ["O", 0.0009, 0.133, 0.7991], ["N", 0.4705, 0.6235, 0.6997], ["O", 0.2057, 0.5325, 0.9086], ["N", 0.8253, 0.831, 0.6888], ["Ga", 0.6281, 0.9487, 0.9018], ["Ga", 0.975, 0.3346, 0.7063], ["Ga", 0.9958, 0.3268, 0.6517], ["N", 0.3446, 0.6759, 0.9618], ["O", 0.4778, 0.482, 0.6354], ["O", 0.4957, 0.4116, 0.8523], ["Ga", 0.144, 0.1372, 0.6987], ["O", 0.8265, 0.1628, 0.6335], ["Mg", 0.8389, 0.8467, 0.9355], ["N", 0.857, 0.5455, 0.7818], ["Mg", 0.7565, 0.7599, 0.8604], ["N", 0.3327, 0.0083, 0.7802], ["O", 0.1829, 0.904, 0.8401], ["Mg", 0.0774, 0.3623, 0.8897], ["O", 0.9981, 0.0096, 0.9645], ["O", 0.3344, 0.816, 0.6831], ["O", 0.8031, 0.0237, 0.7502], ["O", 0.59, 0.1953, 0.7439], ["O", 0.706, 0.6879, 0.8161], ["O", 0.0239, 0.7062, 0.9046], ["N", 0.1306, 0.7599, 0.7439], ["Mg", 0.356, 0.4329, 0.7241], ["Mg", 0.8218, 0.9817, 0.6551], ["Mg", 0.3312, 0.0093, 0.658], ["N", 0.1665, 0.3362, 0.9624], ["Mg", 0.4661, 0.7283, 0.816], ["O", 0.1721, 0.3863, 0.7575], ["Ga", 0.9952, 0.658, 0.9436], ["O", 0.3332, 0.1663, 0.9645], ["O", 0.2764, 0.7019, 0.7954], ["O", 0.7474, 0.5991, 0.8832], ["Ga", 0.8774, 0.6864, 0.8072], ["Mg", 0.1755, 0.0187, 0.94], ["O", 0.2945, 0.9885, 0.909], ["N", 0.9716, 0.158, 0.6924], ["Mg", 0.8315, 0.5089, 0.6592], ["O", 0.6206, 0.9142, 0.802], ["Ga", 0.4713, 0.799, 0.7077], ["Ga", 0.0002, 0.1799, 0.9487], ["Mg", 0.1857, 0.7137, 0.8345], ["Mg", 0.8873, 0.4347, 0.8166], ["N", 0.4928, 0.1091, 0.848], ["Ga", 0.3433, 0.0435, 0.8206], ["O", 0.9706, 0.6333, 0.839], ["O", 0.2558, 0.1708, 0.8145], ["Mg", 0.3454, 0.862, 0.9407], ["O", 0.5097, 0.0075, 0.6331], ["O", 0.9753, 0.8761, 0.7919], ["Ga", 0.8161, 0.9842, 0.7106], ["Mg", 0.4919, 0.8317, 0.6524], ["Mg", 0.477, 0.3252, 0.6608], ["Mg", 0.3158, 0.4761, 0.6615], ["O", 0.57, 0.3238, 0.7976]]}, "definitions": "The barrier for holes is the channel's valence edge less the insulator's, and that for electrons is the insulator's conduction edge less the channel's. By our own rule, the glass's valence edge passes over one filled level for every 20 anions, which in oxides usually puts it 0.2 to 0.7 eV under the highest, and with nitrogen can put it further. Its conduction edge passes over up to as many empty levels that are spread over fewer than ten atoms.", "run_times": ["r²SCAN and HSE06 on the channel's crystal (8 atoms): 8 s on 16 vCPUs (Intel Xeon).", "melt, quench and vibrations of the glass with PET-MAD, 6 runs (128 atoms): 1,529 to 3,275 s each on 4 vCPUs (AMD EPYC, Intel Xeon).", "r²SCAN relaxation of the glass in the DFT code, 6 runs (128 atoms): 129 to 700 s each on 16 vCPUs (AMD EPYC, Intel Xeon).", "levels of the glass in the DFT code, once with HSE06 and twice with dielectric-dependent PBE0, 6 runs (128 atoms): 369 to 1,504 s each on 16 vCPUs (AMD EPYC, Intel Xeon).", "melt and quench of the insulator on the channel with PET-MAD, 10 runs (303 atoms): 773 to 2,758 s each on 16 vCPUs (AMD EPYC, Intel Xeon).", "r²SCAN relaxation of the stack in the DFT code, 10 runs (399 atoms): 201 to 541 s each on 16 vCPUs (AMD EPYC, Intel Xeon)."]}